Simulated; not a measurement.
{"material": "Nb(110) on Al-ended Ti₃AlC₂(0001) (312 MAX structure)", "family": "metal films on conducting carbides and nitrides", "design": {"metal": "Nb(110)", "substrate": "Ti3AlC2(0001):Al"}, "interface": "Nb(110) on Al-ended Ti₃AlC₂(0001) (312 MAX structure)", "metal_structure": "bcc", "model": "A clean film on a clean face, at 0 K. It is strained to a common cell with at least six of its atoms to a layer, and never to a smaller one or a multiple of that, even where the two lattices match, so it usually meets the face at many different sites. The work of adhesion is the work to part them, or twice the metal's surface energy if that is less. The contact angle follows from it by the Young–Dupré equation.", "method": "r²SCAN+rVV10 with PAW at 450 eV, in the DFT code. The learned potential PET-MAD searched for the face's reconstruction and the film's placing, and DFT relaxed the lowest that it found, with the ceramic's lower half held and the film's outer layers rigid. There is no dipole correction. Each material's crystal and surface energy, and an insulator's band edges, were calculated once beforehand, and aren't among this design's timed runs.", "check_against_measurements": {"summary": "The work of adhesion was compared with published wetting, mostly read at second hand (Samsonov 1980, Xiao 1996, Nicholas 1998, Frage 2002, and others). Nearly all is of liquid drops, whose works were divided by 0.78, the median ratio of the liquids' measured tensions to the calculated surface energies. Only six pairs on these crystals were scored, too few for a verdict. Changes between Ag, Cu, Co and Ni on TiN were 0.89 J/m² off, against 1.68 for predicting none. The one change of substrate was 2.7 J/m² off, against a single doubtful angle for Co on ZrN, so the least change is supported only for a change of metal. On TiN and TiC, Ag, Cu, Co and Sn came out 0.5 to 1.2 J/m² too high. Pairs that reacted in the laboratory or were disputed were left out, though some are allowed here, such as Co on TiC. The angle was not scored, and the height is unchecked. Those six are all on the rock salt structure. Two that were found later, Cu on Mo₂C and Ag on Ti₂SnC, were missed by 0.1 and 0.2 J/m². The second was calculated to wet fully, so its value is just twice silver's surface energy. The other structures are unchecked, as are films of Sb, Bi and compounds.", "properties": {"work of adhesion": {"bar": "missed, with an error in a change of 1.30 J/m² where at most 0.45 was allowed, on 4 independent changes where 8 were needed", "least_change_taken_as_resolved": "1.5 J/m²"}}}, "known_limit": "The work to part is the strained film's, while the metal's surface energy is the unstrained one. The contact angle, the cap on the work of adhesion and any interface energy therefore mix the two, and may be biased where the strain changes the film's area by over 5%, as it does in this cell. The size of that bias wasn't calculated.", "warnings": ["This face's ending names its highest atoms, or an ionic crystal's highest cation, which needn't make up its whole outer plane."], "work_of_adhesion_J_per_m2": 3.89, "work_to_part_J_per_m2": 3.89, "work_to_part_before_sides_relax_J_per_m2": 4.08, "work_to_part_by_PET_MAD_J_per_m2": 3.64, "given_back_as_sides_relax_J_per_m2": {"film": 0.08, "ceramic": 0.11}, "contact_angle_degrees": 55, "metal_surface_energy_J_per_m2": 2.48, "ceramic_surface_energy_mean_of_both_faces_J_per_m2": 2.29, "first_layer_above_highest_ceramic_atom_angstrom": 2.27, "first_layer_to_nearest_ceramic_atom": {"Nb–Ti": {"least_angstrom": 4.59, "mean_angstrom": 4.7, "film_atoms": 9, "film_atoms_near_the_least": 9, "near_means_within_angstrom": 0.35}, "Nb–C": {"least_angstrom": 5.74, "mean_angstrom": 5.81, "film_atoms": 9, "film_atoms_near_the_least": 9, "near_means_within_angstrom": 0.35}, "Nb–Al": {"least_angstrom": 2.75, "mean_angstrom": 2.79, "film_atoms": 9, "film_atoms_near_the_least": 9, "near_means_within_angstrom": 0.35}}, "in_the_top_angstrom_of_a_cell_of_the_bare_face": "1 Al", "area_angstrom2": 65.0, "film_principal_strains": [-0.0106, -0.0488], "angle_as_laid_between_film_shortest_in_plane_bond_and_face_shortest_repeat_degrees": 0.0, "k_mesh": [5, 2, 1], "crystals": ["Ti₃AlC₂ is indexed in P63/mmc, with a = 3.064 Å, c = 18.600 Å, as DFT relaxed it. It started from the Materials Project's entry mp-3747, which PET-MAD relaxed first."], "structure_relaxed_by_PET_MAD": {"cell_angstrom": [[-4.596, 2.653, 0.0], [-6.128, -10.614, 0.0], [0.0, 0.0, 36.945]], "elements": ["Ti", "Ti", "Ti", "Ti", "Ti", "Ti", "Ti", "Ti", "C", "C", "C", "C", "C", "C", "C", "C", "Ti", "Ti", "Ti", "Ti", "Ti", "Ti", "Ti", "Ti", "C", "C", "C", "C", "C", "C", "C", "C", "Ti", "Ti", "Ti", "Ti", "Ti", "Ti", "Ti", "Ti", "Al", "Al", "Al", "Al", "Al", "Al", "Al", "Al", "Ti", "Ti", "Ti", "Ti", "Ti", "Ti", "Ti", "Ti", "C", "C", "C", "C", "C", "C", "C", "C", "Ti", "Ti", "Ti", "Ti", "Ti", "Ti", "Ti", "Ti", "C", "C", "C", "C", "C", "C", "C", "C", "Ti", "Ti", "Ti", "Ti", "Ti", "Ti", "Ti", "Ti", "Al", "Al", "Al", "Al", "Al", "Al", "Al", "Al", "Nb", "Nb", "Nb", "Nb", "Nb", "Nb", "Nb", "Nb", "Nb", "Nb", "Nb", "Nb", "Nb", "Nb", "Nb", "Nb", "Nb", "Nb", "Nb", "Nb", "Nb", "Nb", "Nb", "Nb", "Nb", "Nb", "Nb", "Nb", "Nb", "Nb", "Nb", "Nb", "Nb", "Nb", "Nb", "Nb"], "positions_angstrom": [[-7.66, -6.191, 5.5], [-6.128, -8.845, 5.5], [-6.128, -3.538, 5.5], [-4.596, -6.191, 5.5], [-4.596, -0.884, 5.5], [-3.064, -3.538, 5.5], [-3.064, 1.769, 5.5], [-1.532, -0.884, 5.5], [-6.128, -7.076, 6.523], [-9.192, -7.076, 6.523], [-4.596, -4.422, 6.523], [-7.66, -4.422, 6.523], [-3.064, -1.769, 6.523], [-6.128, -1.769, 6.523], [-1.532, 0.884, 6.523], [-4.596, 0.884, 6.523], [-9.192, -5.307, 7.852], [-7.66, -7.961, 7.852], [-7.66, -2.654, 7.852], [-6.128, -5.307, 7.852], [-6.128, -0.0, 7.852], [-4.596, -2.654, 7.852], [-4.596, 2.653, 7.852], [-3.064, -0.0, 7.852], [-7.66, -6.192, 9.13], [-6.128, -8.845, 9.13], [-6.128, -3.538, 9.13], [-4.596, -6.192, 9.13], [-4.596, -0.885, 9.13], [-3.064, -3.538, 9.13], [-3.064, 1.769, 9.13], [-1.532, -0.885, 9.13], [-6.128, -7.076, 10.205], [-9.192, -7.076, 10.205], [-4.596, -4.423, 10.205], [-7.66, -4.423, 10.205], [-3.064, -1.769, 10.205], [-6.128, -1.769, 10.205], [-1.532, 0.884, 10.205], [-4.596, 0.884, 10.205], [-4.596, -7.96, 12.492], [-7.66, -7.96, 12.492], [-3.064, -5.307, 12.492], [-6.128, -5.307, 12.492], [-1.532, -2.653, 12.492], [-4.596, -2.653, 12.492], [0.0, 0.0, 12.492], [-3.064, -0.0, 12.492], [-6.123, -7.078, 14.778], [-9.186, -7.082, 14.777], [-4.597, -4.419, 14.786], [-7.658, -4.421, 14.782], [-3.064, -1.772, 14.788], [-6.13, -1.768, 14.788], [-1.528, 0.876, 14.78], [-4.594, 0.878, 14.784], [-7.656, -6.195, 15.85], [-6.12, -8.853, 15.85], [-6.131, -3.535, 15.861], [-4.595, -6.191, 15.856], [-4.598, -0.888, 15.864], [-3.068, -3.537, 15.866], [-3.057, 1.758, 15.853], [-1.529, -0.893, 15.859], [-4.59, -7.962, 17.148], [-7.646, -7.968, 17.145], [-3.072, -5.299, 17.16], [-6.131, -5.303, 17.153], [-1.536, -2.656, 17.172], [-4.607, -2.645, 17.17], [0.012, -0.013, 17.152], [-3.062, -0.012, 17.163], [-6.12, -7.083, 18.437], [-9.169, -7.086, 18.429], [-4.619, -4.416, 18.455], [-7.669, -4.422, 18.446], [-3.073, -1.765, 18.472], [-6.143, -1.757, 18.474], [-1.505, 0.867, 18.434], [-4.582, 0.869, 18.46], [-7.65, -6.202, 19.521], [-6.095, -8.862, 19.516], [-6.166, -3.532, 19.535], [-4.612, -6.194, 19.526], [-4.601, -0.877, 19.571], [-3.104, -3.532, 19.539], [-3.016, 1.757, 19.511], [-1.505, -0.89, 19.534], [-4.537, -7.985, 21.83], [-7.497, -7.986, 21.82], [-3.228, -5.246, 21.879], [-6.164, -5.306, 21.851], [-1.848, -2.513, 21.863], [-4.899, -2.554, 21.908], [0.261, 0.007, 21.806], [-2.82, 0.146, 21.822], [-8.822, -1.248, 24.234], [-6.146, -1.235, 24.231], [-8.088, 1.459, 24.169], [-9.692, -3.843, 24.174], [-6.937, -3.881, 24.2], [-10.683, -6.403, 24.129], [-12.476, -3.787, 24.143], [-11.583, -9.083, 24.135], [-13.465, -6.379, 24.158], [-9.826, 0.148, 26.663], [-7.12, 0.169, 26.65], [-4.416, 0.179, 26.638], [-10.681, -2.518, 26.651], [-7.95, -2.518, 26.662], [-11.563, -5.143, 26.626], [-8.822, -5.161, 26.636], [-12.43, -7.781, 26.622], [-9.708, -7.78, 26.624], [-8.91, -1.166, 29.115], [-6.187, -1.166, 29.115], [-8.059, 1.488, 29.115], [-9.762, -3.819, 29.115], [-7.038, -3.819, 29.115], [-10.613, -6.473, 29.115], [-12.485, -3.819, 29.115], [-11.464, -9.126, 29.115], [-13.336, -6.473, 29.115], [-9.847, 0.161, 31.445], [-7.123, 0.161, 31.445], [-4.4, 0.161, 31.445], [-10.698, -2.493, 31.445], [-7.974, -2.493, 31.445], [-11.549, -5.146, 31.445], [-8.825, -5.146, 31.445], [-12.4, -7.8, 31.445], [-9.676, -7.8, 31.445]]}, "structure_relaxed_by_DFT": {"cell_angstrom": [[-4.596, 2.653, 0.0], [-6.128, -10.614, 0.0], [0.0, 0.0, 36.945]], "elements": ["Ti", "Ti", "Ti", "Ti", "Ti", "Ti", "Ti", "Ti", "C", "C", "C", "C", "C", "C", "C", "C", "Ti", "Ti", "Ti", "Ti", "Ti", "Ti", "Ti", "Ti", "C", "C", "C", "C", "C", "C", "C", "C", "Ti", "Ti", "Ti", "Ti", "Ti", "Ti", "Ti", "Ti", "Al", "Al", "Al", "Al", "Al", "Al", "Al", "Al", "Ti", "Ti", "Ti", "Ti", "Ti", "Ti", "Ti", "Ti", "C", "C", "C", "C", "C", "C", "C", "C", "Ti", "Ti", "Ti", "Ti", "Ti", "Ti", "Ti", "Ti", "C", "C", "C", "C", "C", "C", "C", "C", "Ti", "Ti", "Ti", "Ti", "Ti", "Ti", "Ti", "Ti", "Al", "Al", "Al", "Al", "Al", "Al", "Al", "Al", "Nb", "Nb", "Nb", "Nb", "Nb", "Nb", "Nb", "Nb", "Nb", "Nb", "Nb", "Nb", "Nb", "Nb", "Nb", "Nb", "Nb", "Nb", "Nb", "Nb", "Nb", "Nb", "Nb", "Nb", "Nb", "Nb", "Nb", "Nb", "Nb", "Nb", "Nb", "Nb", "Nb", "Nb", "Nb", "Nb"], "positions_angstrom": [[-7.66, -6.191, 5.5], [-6.128, -8.845, 5.5], [-6.128, -3.538, 5.5], [-4.596, -6.191, 5.5], [-4.596, -0.884, 5.5], [-3.064, -3.538, 5.5], [-3.064, 1.769, 5.5], [-1.532, -0.884, 5.5], [-6.128, -7.076, 6.523], [-9.192, -7.076, 6.523], [-4.596, -4.422, 6.523], [-7.66, -4.422, 6.523], [-3.064, -1.769, 6.523], [-6.128, -1.769, 6.523], [-1.532, 0.884, 6.523], [-4.596, 0.884, 6.523], [-9.192, -5.307, 7.852], [-7.66, -7.961, 7.852], [-7.66, -2.654, 7.852], [-6.128, -5.307, 7.852], [-6.128, -0.0, 7.852], [-4.596, -2.654, 7.852], [-4.596, 2.653, 7.852], [-3.064, -0.0, 7.852], [-7.66, -6.192, 9.13], [-6.128, -8.845, 9.13], [-6.128, -3.538, 9.13], [-4.596, -6.192, 9.13], [-4.596, -0.885, 9.13], [-3.064, -3.538, 9.13], [-3.064, 1.769, 9.13], [-1.532, -0.885, 9.13], [-6.128, -7.076, 10.205], [-9.192, -7.076, 10.205], [-4.596, -4.423, 10.205], [-7.66, -4.423, 10.205], [-3.064, -1.769, 10.205], [-6.128, -1.769, 10.205], [-1.532, 0.884, 10.205], [-4.596, 0.884, 10.205], [-4.596, -7.96, 12.492], [-7.66, -7.96, 12.492], [-3.064, -5.307, 12.492], [-6.128, -5.307, 12.492], [-1.532, -2.653, 12.492], [-4.596, -2.653, 12.492], [0.0, 0.0, 12.492], [-3.064, 0.0, 12.492], [-6.124, -7.08, 14.778], [-9.188, -7.085, 14.777], [-4.598, -4.421, 14.789], [-7.659, -4.422, 14.783], [-3.067, -1.776, 14.793], [-6.132, -1.77, 14.793], [-1.53, 0.872, 14.781], [-4.597, 0.873, 14.789], [-7.656, -6.197, 15.85], [-6.122, -8.855, 15.848], [-6.131, -3.537, 15.867], [-4.595, -6.192, 15.858], [-4.599, -0.892, 15.873], [-3.068, -3.54, 15.874], [-3.06, 1.755, 15.853], [-1.531, -0.898, 15.864], [-4.591, -7.968, 17.139], [-7.648, -7.972, 17.134], [-3.073, -5.307, 17.158], [-6.131, -5.311, 17.147], [-1.536, -2.663, 17.17], [-4.607, -2.654, 17.169], [0.01, -0.016, 17.142], [-3.062, -0.016, 17.157], [-6.125, -7.089, 18.424], [-9.175, -7.088, 18.416], [-4.62, -4.427, 18.45], [-7.673, -4.429, 18.436], [-3.075, -1.774, 18.467], [-6.141, -1.764, 18.472], [-1.509, 0.865, 18.422], [-4.582, 0.867, 18.457], [-7.655, -6.207, 19.503], [-6.105, -8.862, 19.498], [-6.166, -3.545, 19.529], [-4.617, -6.206, 19.517], [-4.597, -0.881, 19.567], [-3.104, -3.546, 19.537], [-3.02, 1.763, 19.488], [-1.51, -0.891, 19.518], [-4.524, -7.994, 21.788], [-7.462, -7.95, 21.786], [-3.241, -5.28, 21.831], [-6.165, -5.3, 21.807], [-1.937, -2.511, 21.848], [-4.934, -2.543, 21.867], [0.297, 0.002, 21.771], [-2.719, 0.168, 21.804], [-8.804, -1.229, 24.171], [-6.158, -1.222, 24.22], [-8.121, 1.498, 24.152], [-9.662, -3.823, 24.121], [-6.912, -3.866, 24.158], [-10.654, -6.388, 24.088], [-12.446, -3.757, 24.105], [-11.562, -9.071, 24.108], [-13.426, -6.352, 24.147], [-9.823, 0.158, 26.613], [-7.108, 0.182, 26.606], [-4.404, 0.194, 26.6], [-10.693, -2.512, 26.604], [-7.962, -2.506, 26.609], [-11.564, -5.139, 26.585], [-8.829, -5.155, 26.593], [-12.42, -7.766, 26.58], [-9.705, -7.769, 26.58], [-8.914, -1.165, 29.018], [-6.19, -1.165, 29.018], [-8.062, 1.488, 29.018], [-9.765, -3.818, 29.018], [-7.041, -3.818, 29.018], [-10.616, -6.472, 29.018], [-12.488, -3.818, 29.018], [-11.467, -9.125, 29.018], [-13.339, -6.472, 29.018], [-9.85, 0.162, 31.348], [-7.126, 0.162, 31.348], [-4.403, 0.162, 31.348], [-10.701, -2.492, 31.348], [-7.977, -2.492, 31.348], [-11.552, -5.145, 31.348], [-8.828, -5.145, 31.348], [-12.403, -7.799, 31.348], [-9.68, -7.799, 31.348]]}, "run_times": ["search of a film's placings with PET-MAD (132 atoms): 48 s on 16 vCPUs (AMD EPYC).", "r²SCAN+rVV10 relaxation of a slab, 5 runs (36 to 132 atoms): 63 to 758 s each on 16 vCPUs (AMD EPYC, Intel Xeon)."]}